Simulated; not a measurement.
{"formula": "Tl2CaF8", "space_group": "C2/m", "property": "electric field gradients and quadrupole couplings", "method": {"name": "r²SCAN", "program": "dft", "known_error": "In our tests on 74 crystals, 83 quadrupole couplings of various elements lay typically 10% from the measured ones, and within 25% four times in five, though small ones can be far off."}, "notes": ["The gradients are for atoms at rest. Vzz is the tensor's principal value of largest size. A coupling is the size of eQVzz/h, for the isotope's tabulated quadrupole moment Q (Stone, IAEA, INDC(NDS)-0833, 2021). A site's number counts its element's sites in the structure's order.", "Spin–orbit coupling is left out, which can move the gradients at and beside Tl. In our tests it moved some heavy elements' by next to nothing, and Bi's in Bi₂Se₃ by over half.", "We haven't compared a gradient at Tl with measurement, so the known error doesn't cover it.", "The remaining notes are on the crystal's structure and ground state.", "The gap of a halide in r²SCAN is typically 25 to 35% too narrow, by our tests."], "caution": "Some of these results are doubtful; see the notes after them.", "values": {"sites": {"Tl": {"Vzz_1e21_V_per_m2": -18.4, "asymmetry": 0.41}, "Ca": {"Vzz_1e21_V_per_m2": 3.79, "asymmetry": 0.29, "Vzz_axis": "along b", "isotope": "43Ca", "quadrupole_coupling_size_MHz": 3.74, "highest_NQR_line_MHz": 0.794}, "F1": {"Vzz_1e21_V_per_m2": 13.5, "asymmetry": 0.0}, "F2": {"Vzz_1e21_V_per_m2": 9.99, "asymmetry": 0.94}, "F3": {"Vzz_1e21_V_per_m2": -7.71, "asymmetry": 0.71}}}, "structure": {"cell": {"a": 9.324, "b": 6.919, "c": 5.434, "beta": 103.74}, "sites": [["Tl", "4i", 0.3212, 0, 0.5596], ["Ca", "2a", 0, 0, 0], ["F", "4i", 0.1742, 0, 0.7945], ["F", "4i", 0.4354, 0, 0.2565], ["F", "8j", 0.1443, 0.1933, 0.3024]], "relaxed_in": "r²SCAN", "starting_structure": "a calculated one from the Alexandria database"}, "ground_state": {"method": "r²SCAN", "program": "dft", "energy_above_hull_meV_per_atom": 31, "magnetic_order": "none"}, "notes_on_the_results": {"notes": ["Where the asymmetry is near 1, Vzz's sign and axis say little."]}, "run_times": {"this_property": ["r²SCAN single point with electric field gradients (11 atoms, 245 k-points): 18 s on 4 vCPUs (Intel Xeon)."]}}